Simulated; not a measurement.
{"formula": "Mg3Cr2Al18", "space_group": "Fd-3m", "property": "surface energy and work function", "of": {"face": "(1 1 1)", "terminations": ["3 Al, with Mg3Cr at 0.48 Å beneath it as cut", "Mg, with 3 Al at 0.71 Å beneath it as cut"]}, "method": {"name": "r²SCAN on a slab", "program": "dft", "known_error": "In our r²SCAN tests on four faces of Fe and Ni, work functions were 0.25 to 1.0 eV too low, and Fe's mean surface energy matched measurement; other magnets' are untested."}, "notes": ["The slab was started in the crystal's magnetic order, and no other was tried at the face.", "The surface stress is rough: in our test on one face of a metal, it went from 0.8 to 1.9 N/m with the mesh and the thickness.", "The moments are sizes, for each element's outermost atoms, however deep those lie. Each is within a sphere whose radius is about 0.4 of its atom's shortest bond, so a change in that bond at the face changes the value by that alone.", "The cut breaks 23.4 Mg–Al (3.09 to 3.21 Å), 20.0 Al–Al (2.70 to 2.81 Å), 3.3 Cr–Al (2.55 Å) and 3.3 Mg–Mg (3.12 Å) bonds per nm², for the two new faces together.", "The slab's two sides differ, so its energy and stress are their means, and any pair of numbers is in the order of the terminations.", "The slab is bare and stoichiometric. A learned potential (PET-OMat) chose its cut and starting positions, from which r²SCAN relaxed it, with its middle held. A reconstruction may have been missed, and no other thickness was tried.", "The remaining notes are on the crystal's structure and ground state.", "r²SCAN can give a metal moments that are too large, or that the real one lacks, and can choose the wrong order."], "values": {"mean_surface_energy_J_per_m2": 1.07, "work_function_eV": [4.22, 4.15], "mean_tensile_surface_stress_averaged_over_directions_N_per_m": 2.1, "outer_atoms_move_out_from_slab_middle_A": [{"Al": 0.01}, {"Mg": -0.36}], "moment_within_spheres_of_topmost_atoms_μB": [{"Cr": 2.94}, {"Cr": 1.74}], "their_moment_within_spheres_in_the_crystal_μB": [{"Cr": 1.56}, {"Cr": 1.56}]}, "structure": {"origin_choice": 2, "cell": {"a": 14.408}, "sites": [["Mg", "8a", 0.125, 0.125, 0.125], ["Mg", "16c", 0, 0, 0], ["Cr", "16d", 0.5, 0.5, 0.5], ["Al", "48f", 0.4879, 0.125, 0.125], ["Al", "96g", 0.058, 0.058, 0.3263]], "relaxed_in": "r²SCAN", "starting_structure": "a calculated one from the Materials Project", "slab": {"atoms": 92, "thickness_A": 16.6, "surface_cell": {"a": 10.19, "b": 10.19, "gamma": 120.0}}}, "ground_state": {"method": "r²SCAN", "program": "dft", "energy_above_hull_meV_per_atom": 0, "magnetic_order": "ferromagnetic"}, "notes_on_the_results": {"notes": ["Another cut of this face gives 1.02 J/m², as the mean of its two sides."]}, "run_times": {"this_property": ["The learned potential PET-OMat, first guess at the structure, which DFT may not use (46 atoms): 7 s on 4 vCPUs (Intel Xeon).", "The learned potential PET-OMat, screening and relaxations of candidate slabs, 5 runs: from 8 s (at most 96 atoms) to 3.2 min (at most 200 atoms, 6 faces) on 16 vCPUs (AMD EPYC), summing to 6.9 min.", "r²SCAN relaxation in a fixed cell, 6 runs (spin-polarised, cell with vacuum): from 57 s (92 atoms, 16 k-points, 5 steps) to 7.5 min (138 atoms, 12 k-points, 8 steps) on 16 vCPUs, summing to 23 min.", "r²SCAN single point, 9 runs (spin-polarised): from 66 s (92 atoms, 36 k-points, cell with vacuum) to 4.8 min (46 atoms, 312 k-points) on 16 vCPUs, summing to 27 min.", "Together these used 15 vCPU-hours.", "These runs were for 6 cuts of its faces together."]}}